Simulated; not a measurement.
{"formula": "RbGaCr2O8", "space_group": "C2/m", "property": "surface energy and band edges", "of": {"face": "(0 0 1)", "termination": "half a plane of Rb, with O at 0.96 Å beneath it as cut"}, "method": {"name": "r²SCAN on a slab, with HSE06 for the band edges that are marked so", "program": "dft", "known_error": "In our tests on ten faces, ionisation energies were on average 0.4 eV off in HSE06 and 0.8 in r²SCAN, and up to 1.1 and 1.7 too low (MgO), and seven faces' affinities 0.3 and 0.4 eV off on average, and up to 0.9 and 1.2; the surface energy is untested."}, "notes": ["The band edges are the crystal's own, and leave out the face's states in the gap.", "The cut leaves half of one plane on each side, and a face that ends in a whole plane can have very different values.", "The cut breaks 21.4 Rb–O (2.95 to 3.22 Å) bonds per nm², for the two new faces together.", "The slab is bare and stoichiometric. A learned potential (PET-OMat) chose its cut and starting positions, from which r²SCAN relaxed it, with its middle held. A reconstruction may have been missed.", "The remaining notes are on the crystal's structure and ground state.", "In a chromate or an alkali metal's vanadate, the gap in r²SCAN can be too wide, as four were by 15 to 23% in our tests."], "structure": {"cell": {"a": 8.59, "b": 5.442, "c": 8.035, "beta": 95.94}, "sites": [["Rb", "2a", 0, 0, 0], ["Ga", "2c", 0, 0, 0.5], ["Cr", "4i", 0.3771, 0, 0.695], ["O", "4i", 0.2278, 0, 0.5518], ["O", "4i", 0.3231, 0, 0.8794], ["O", "8j", 0.0159, 0.2491, 0.327]], "relaxed_in": "r²SCAN", "starting_structure": "a calculated one from the Materials Cloud three-dimensional crystals database, as copied in the data set Massive Atomic Diversity", "slab": {"atoms": 72, "thickness_A": 24.0, "surface_cell": {"a": 5.44, "b": 8.59, "gamma": 90.0}}}, "values": {"surface_energy_J_per_m2": 0.3, "ionisation_energy_eV": 5.6, "electron_affinity_eV": 2.94, "ionisation_energy_hse06_eV": 6.32, "electron_affinity_hse06_eV": 2.56, "gap_at_face_eV": 2.51, "filled_surface_states_above_valence_top_eV": 0.16, "tensile_surface_stress_averaged_over_directions_N_per_m": -0.2, "outer_atoms_move_out_from_slab_middle_A": {"Rb": -0.26}}, "ground_state": {"method": "r²SCAN", "program": "dft", "energy_above_hull_meV_per_atom": 0, "magnetic_order": "none"}, "run_times": {"this_property": ["The learned potential PET-OMat, first guess at the structure, which DFT may not use (12 atoms): 7 s on 4 vCPUs (AMD EPYC).", "The learned potential PET-OMat, screening and relaxations of candidate slabs, 3 runs (at most 128 atoms): from 99 s (1 face) to 8.4 min (13 faces) on 16 vCPUs (Intel Xeon), summing to 12 min.", "r²SCAN relaxation in a fixed cell, 6 runs (cell with vacuum): from 22 s (48 atoms, 6 k-points, 5 steps) to 50 s (72 atoms, 6 k-points, 6 steps) on 16 vCPUs (Intel Xeon), summing to 3.5 min.", "r²SCAN single point, 8 runs (cell with vacuum): from 9 s (48 atoms, 6 k-points) to 53 s (72 atoms, 12 k-points) on 16 vCPUs, summing to 3.2 min.", "r²SCAN single point, 4 runs: from 9 s (12 atoms, 72 k-points) to 28 s (24 atoms, 48 k-points) on 4 vCPUs (Intel Xeon), summing to 76 s.", "r²SCAN single point with band energies, 3 runs (bands at 22 k-points, cell with vacuum): from 48 s (60 atoms, 12 k-points) to 78 s (72 atoms, 8 k-points) on 16 vCPUs (Intel Xeon), summing to 3.1 min.", "r²SCAN single point with band energies, 2 runs (12 atoms, bands at 1 k-point): 8 s (48 k-points) and 9 s (63 k-points) on 4 vCPUs (Intel Xeon).", "HSE06 single point with band energies (12 atoms, 63 k-points, bands at 5 k-points): 19 s on 16 vCPUs (Intel Xeon).", "HSE06 single point, 3 runs (6 k-points, cell with vacuum): from 42 s (36 atoms) to 2.0 min (48 atoms) on 16 vCPUs, summing to 3.7 min.", "Together these used 6.9 vCPU-hours.", "These runs were for 3 cuts of its faces together."]}}